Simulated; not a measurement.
{"formula": "Ba2Mn2AlF11", "space_group": "P3_2", "property": "effective masses", "method": {"name": "r²SCAN+U without spin–orbit coupling or phonons, as the bare bands' conductivity masses, averaged over each edge's carriers at 300 K", "program": "The DFT code and BoltzTraP2 26.3.1"}, "notes": ["A carrier's mass is the harmonic mean over directions.", "The distance to the next band is the least at one k-point, among the states within 0.1 eV of the edge.", "A density-of-states mass is that of one band with both spins which would hold as many carriers.", "The moments are held in their order, which a real crystal may have lost at 300 K. Another order, even of nearly the same energy, can halve or double a heavy mass.", "Values are capped at 50 mₑ. A heavier mass is only rough, and the interpolation's noise can make it far too light.", "These masses can depend strongly on the U, and with the same U two codes differed by a quarter in one of our tests. Real carriers in such a crystal may hop as small polarons, which are left out.", "Coordinates of k are in the reciprocal axes of the conventional cell.", "The remaining notes are on the crystal's structure and ground state.", "In our tests on five chlorides and bromides, the gap in r²SCAN with a U was up to 1.5 eV too narrow. We have tested no fluoride, whose gap may be several eV too narrow.", "r²SCAN+U can choose the wrong magnetic order, or give one to a crystal that really has none."], "caution": "Some of these results are doubtful; see the notes after them.", "values": {"electron_mass_mₑ": 0.62, "electron_density_of_states_mass_mₑ": 0.4, "effective_density_of_conduction_states_at_300_K_per_cm3": 6.3e+18, "conduction_bottom_at": "Γ", "distance_to_the_next_conduction_band_of_its_spin_eV": 0.41, "distance_to_the_conduction_bottom_of_the_other_spin_eV": 0.07, "hole_mass_mₑ": "over 50", "hole_masses_by_direction_mₑ": {"in the ab plane": "over 50", "along c": 20}, "hole_density_of_states_mass_mₑ": 13, "effective_density_of_valence_states_at_300_K_per_cm3": 1.2e+21, "valence_top_at": "near k = (0.61, −0.22, 0.22)", "distance_to_the_next_valence_band_of_its_spin_eV": 0.0, "distance_to_the_valence_top_of_the_other_spin_eV": 0.26}, "structure": {"cell": {"a": 7.361, "c": 14.521}, "sites": [["Ba", "3a", 0.0008, 0.1445, 0], ["Ba", "3a", 0.144, 0.5008, 0.5309], ["Mn", "3a", 0.0458, 0.7079, 0.1116], ["Mn", "3a", 0.4391, 0.1338, 0.6057], ["Al", "3a", 0.5018, 0.1758, 0.1279], ["F", "3a", 0.0078, 0.7613, 0.9737], ["F", "3a", -0.0161, 0.6161, 0.2492], ["F", "3a", 0.0831, 0.4274, 0.85], ["F", "3a", 0.1256, 0.0269, 0.8111], ["F", "3a", 0.1638, 0.3672, 0.3029], ["F", "3a", 0.1661, 0.5218, 0.0817], ["F", "3a", 0.2916, 0.2306, 0.1343], ["F", "3a", 0.4086, 0.0444, 0.0232], ["F", "3a", 0.419, 0.2645, 0.4664], ["F", "3a", 0.5543, 0.2242, 0.749], ["F", "3a", 0.564, 0.2767, 0.2447]], "relaxed_in": "r²SCAN+U (U = 1.7 eV on Mn)", "starting_structure": "a calculated one from the Materials Project"}, "ground_state": {"method": "r²SCAN+U", "program": "dft", "energy_above_hull_meV_per_atom": 33, "magnetic_order": "ferrimagnetic"}, "notes_on_the_results": {"notes": ["Holes, whose edge lies at a point near k = (0.61, −0.22, 0.22): 260 mₑ in the ab plane and 19.8 along c, with a harmonic mean of 52. Their density-of-states mass, that of one band with both spins which would hold as many carriers as all their valleys do, is 13.2 mₑ. At the edge's own wavevector, the next band of its spin lies 0.09 eV lower. Among the states within 0.1 eV of the edge, that vertical distance falls to zero. The other spin's edge lies about 0.26 eV lower.", "The interpolation failed our checks on a uniform k-mesh of 96 points, so these masses are from one of 243, with any finer points near the band edges.", "The remaining notes are on the crystal's structure and ground state.", "Its opposed Mn moments are equal, as in an antiferromagnet, and it counts as ferrimagnetic only because no symmetry relates their sites."], "on_the_method": {"known_error": "We have no test on magnets or on bands as narrow as its holes', whose masses depend strongly on the functional and the U, and whose real carriers often hop as small polarons."}}, "run_times": {"this_property": ["r²SCAN+U single point with band energies, 14 runs (48 atoms, 72 k-points, spin-polarised): from 28 s (bands at 1 k-point) to 10 min (bands at 320 k-points) on 16 vCPUs (AMD EPYC), summing to 62 min.", "BoltzTraP2, band interpolation and Boltzmann transport, 2 runs (48 atoms, 10 bands): 7 s (167 irreducible k-points) and 30 s (689 irreducible k-points) on 4 vCPUs (Intel Xeon).", "Together these used 17 vCPU-hours."]}}